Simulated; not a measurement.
{"formula": "C12H13N3O4S", "space_group": "P-1", "property": "relaxed structure and formation energy", "method": {"name": "r²SCAN+rVV10", "program": "dft", "known_error": "On molecular and organic crystals with hydrogen in our tests, none with a Hubbard U, it put 14 formation energies 0.1 eV per atom below their measured enthalpies, and made volumes 5% too small, on average. Its competing phases and elements may have used any of our builds. Put on one zero, their energies agreed within 0.13 meV per atom in nine of ten, but about one magnetic run in fifty ended in another state."}, "notes": ["The hull is built from a list of measured and predicted phases of these elements, in the same method. Most of those were relaxed by a learned potential and then loosely by DFT, which in a few left the potential's cell as it was.", "The formation energy leaves out zero-point energy, which matters with so much hydrogen, and in our tests those of compounds rich in N–H bonds lay 0.06 to 0.19 eV per atom below their measured enthalpies.", "The cohesive energy is relative to free atoms, and not to free molecules.", "An organic compound can lie far above the hull and still keep, since its bonds change only over high barriers.", "The groups are judged by their atoms' distances, and leave out bonds to metals.", "A label such as C1 counts that element's sites, in the structure's order.", "The formation energy is relative to graphite, H₂ molecules, O₂ molecules, N₂ molecules and orthorhombic S₈.", "Our list of phases has no other structure of this formula, so none was compared."], "caution": "Some of these results are doubtful; see the notes after them.", "structure": {"cell": {"a": 6.82, "b": 7.114, "c": 14.091, "alpha": 89.14, "beta": 82.6, "gamma": 67.38}, "sites": [["C", "2i", 0.0194, 0.1602, 0.3492], ["C", "2i", 0.0543, 0.6313, 0.1303], ["C", "2i", 0.0777, 0.2572, 0.5324], ["C", "2i", 0.1027, 0.2268, 0.9315], ["C", "2i", 0.1221, 0.7242, 0.4888], ["C", "2i", 0.1541, 0.7748, 0.5788], ["C", "2i", 0.2112, 0.4603, 0.7837], ["C", "2i", 0.2205, 0.1454, 0.3683], ["C", "2i", 0.2492, 0.1894, 0.4605], ["C", "2i", 0.3786, 0.314, 0.8392], ["C", "2i", 0.4151, 0.0734, 0.2954], ["C", "2i", 0.4429, 0.953, 0.8713], ["H", "2i", -0.0024, 0.1175, 0.279], ["H", "2i", 0.0605, 0.7158, 0.1937], ["H", "2i", 0.0576, 0.0992, 0.9515], ["H", "2i", 0.098, 0.2921, 0.6039], ["H", "2i", 0.1044, 0.3064, 0.9971], ["H", "2i", 0.2144, 0.5645, 0.0901], ["H", "2i", 0.205, 0.387, 0.7172], ["H", "2i", 0.2543, 0.5907, 0.7673], ["H", "2i", 0.2458, 0.2238, 0.1873], ["H", "2i", 0.3098, 0.765, 0.5926], ["H", "2i", 0.4069, 0.1708, 0.4754], ["H", "2i", 0.3938, 0.3966, 0.9009], ["H", "2i", 0.4668, 0.7459, 0.2054], ["O", "2i", 0.0041, 0.5352, 0.8396], ["O", "2i", 0.2774, 0.5837, 0.3374], ["O", "2i", 0.4061, 1.0072, 0.6805], ["O", "2i", 0.474, 0.6577, 0.4273], ["N", "2i", 0.3037, 0.6504, 0.4127], ["N", "2i", 0.3158, 0.1498, 0.8768], ["N", "2i", 0.3796, 0.1024, 0.2011], ["S", "2i", 0.4026, 0.7745, 0.9402]], "relaxed_in": "r²SCAN+rVV10", "before_relaxation": {"source": "a measured one from the Crystallography Open Database", "space_group": "P-1", "cell": {"a": 6.987, "b": 7.405, "c": 14.261, "alpha": 88.65, "beta": 82.81, "gamma": 65.64}, "sites": [["C", "2i", 0.0231, 0.1692, 0.3488], ["C", "2i", 0.0458, 0.6439, 0.1236], ["C", "2i", 0.0756, 0.2565, 0.5298], ["C", "2i", 0.1148, 0.2128, 0.9349], ["C", "2i", 0.117, 0.7287, 0.4913], ["C", "2i", 0.1473, 0.7732, 0.58], ["C", "2i", 0.2116, 0.437, 0.7874], ["C", "2i", 0.2183, 0.1559, 0.3678], ["C", "2i", 0.2441, 0.1969, 0.4589], ["C", "2i", 0.3821, 0.2915, 0.84], ["C", "2i", 0.4116, 0.0862, 0.2959], ["C", "2i", 0.4438, 0.9399, 0.8683], ["H", "2i", 0.0064, 0.1394, 0.2882], ["H", "2i", 0.0554, 0.7148, 0.1779], ["H", "2i", 0.0744, 0.1057, 0.9544], ["H", "2i", 0.0917, 0.2861, 0.5906], ["H", "2i", 0.1199, 0.2808, 0.9912], ["H", "2i", 0.1839, 0.5895, 0.086], ["H", "2i", 0.202, 0.3717, 0.7311], ["H", "2i", 0.2493, 0.5456, 0.7675], ["H", "2i", 0.275, 0.215, 0.1911], ["H", "2i", 0.2785, 0.7648, 0.5919], ["H", "2i", 0.3762, 0.1839, 0.472], ["H", "2i", 0.4049, 0.3605, 0.8915], ["H", "2i", 0.4864, 0.7658, 0.2024], ["O", "2i", 0.0101, 0.5144, 0.8446], ["O", "2i", 0.2725, 0.61, 0.3395], ["O", "2i", 0.4124, 0.9941, 0.68], ["O", "2i", 0.4619, 0.6685, 0.4305], ["N", "2i", 0.297, 0.6649, 0.4151], ["N", "2i", 0.3233, 0.1327, 0.8778], ["N", "2i", 0.3781, 0.1145, 0.2025], ["S", "2i", 0.4014, 0.764, 0.9305]]}}, "values": {"formation_energy_eV_per_atom": -0.172, "energy_above_hull_meV_per_atom": 320, "cohesive_energy_eV_per_atom": 4.77, "band_gap_eV": 1.22, "gap_is_direct": false, "least_direct_gap_eV": 1.28, "density_g_per_cm3": 1.57, "volume_Å3_per_atom": 9.47, "magnetic_order": "none", "covalent_groups_of_non_metals_per_formula_unit": {"C12H13N3O4S": 1}, "dimensions_of_bonding": 0, "is_polar": false, "nearest_neighbours_Å": {"H–N": 1.02, "C–H": 1.08, "C–O": 1.22, "O–N": 1.23, "C–N": 1.33, "C–C": 1.38, "C–S": 1.67}, "neighbours": {"C1, C3, C6 and C9": "1 H at 1.08 Å and 2 C at 1.38 to 1.40 Å (C–C–C 118 to 120°)", "C2 and C7": "2 H at 1.09 to 1.10 Å (109 to 110° apart), 1 O at 1.43 Å and 1 C at 1.51 to 1.52 Å (O–C–C 111 to 112°)", "C4 and C10": "2 H at 1.09 to 1.10 Å (108° apart), 1 N at 1.46 Å and 1 C at 1.51 to 1.52 Å (N–C–C 109 to 112°)", "C5": "2 C at 1.39 Å and 1 N at 1.46 Å", "C8": "3 C (1 at 1.39, 1 at 1.40 and 1 at 1.49 Å)", "C11": "1 O at 1.22 Å, 1 N at 1.38 Å and 1 C at 1.49 Å", "C12": "2 N at 1.33 and 1.41 Å (115° apart) and 1 S at 1.67 Å", "H1, H2, H3, H4, H5, H6, H7, H8, H10, H11, H12 and H13": "1 C at 1.08 to 1.10 Å", "H9": "1 N at 1.02 Å, facing 1 O at 1.97 Å (N–H···O 177°)", "O1": "2 C at 1.43 Å (110° apart)", "O2 and O4": "1 N at 1.23 Å", "O3": "1 C at 1.22 Å", "N1": "2 O at 1.23 Å (124° apart) and 1 C at 1.46 Å", "N2": "3 C (1 at 1.33 and 2 at 1.46 Å)", "N3": "1 H at 1.02 Å and 2 C at 1.38 and 1.41 Å (C–N–C 119°)", "S": "1 C at 1.67 Å"}, "lowest_mixture_of_other_formulas": [{"formula": "C", "share_of_atoms": 0.348}, {"formula": "(NH4)2CO3·H2O", "space_group": "Pnma", "share_of_atoms": 0.258, "formation_energy_eV_per_atom": -0.855, "structure_is_from": "OQMD"}, {"formula": "(NH4)2SO4", "space_group": "Pna2_1", "share_of_atoms": 0.227, "formation_energy_eV_per_atom": -0.92, "structure_is_from": "the Materials Project"}, {"formula": "(NH4)2S", "space_group": "Fm-3m", "share_of_atoms": 0.167, "formation_energy_eV_per_atom": -0.377, "structure_is_from": "OQMD"}], "energy_above_that_mixture_meV_per_atom": 320}, "measured": ["Measured at 298 K: a = 6.987 Å, b = 7.405 Å, c = 14.261 Å, α = 88.65°, β = 82.81° and γ = 65.64° (Saeed et al., Acta Crystallographica E, 2010; COD 2226288). The relaxed volume is 6.2% smaller. In the measured cell, the relaxed fractional coordinates put every atom but H within 0.19 Å of its measured place, and every H within 0.35 Å. A measured place of H is often rough, above all where it was found with X-rays, which hardly see H and put it too near the atom that it is bonded to."], "notes_on_the_results": {"notes": ["DFT reaches this structure both by itself and after a learned potential has taken the relaxation's first steps. No distortion of lower symmetry was looked for, except any that an order of spins or orbitals brings, so the crystal may be unstable against one.", "Its volume ends 6% smaller than in the measured structure from which it began. The calculation leaves out thermal and zero-point expansion.", "The strongest bonds, judged by their lengths, form separate C₁₂H₁₃O₄N₃S groups, and the shortest contact between those is H–O at 1.97 Å. Between atoms other than H it is O–O at 2.97 Å.", "No moments survive from a start with parallel spins.", "The band gap is indirect, from Γ to the zone-boundary point k = (0.5, 0.5, 0). The least direct gap lies at a point near k = (0.25, 0.46, −0.16). Here k is in the reciprocal axes of the conventional cell.", "In our tests on crystals of molecules, so narrow a gap in r²SCAN+rVV10 was typically 25 to 40% narrower than HSE06's, which may itself be too narrow."]}, "run_times": {"relaxation_and_ground_state": ["The learned potential PET-MAD, first guess at the structure, which DFT may not use (66 atoms): 50 s on 4 vCPUs (AMD EPYC).", "r²SCAN+rVV10 single point, 2 runs (66 atoms, 18 k-points, spin-polarised): 23 to 34 s each on 16 vCPUs (Intel Xeon).", "r²SCAN+rVV10 relaxation, 5 runs (66 atoms): from 6 s (18 k-points, 2 steps) to 59 s (12 k-points, 12 steps) on 16 vCPUs, summing to 2.9 min.", "r²SCAN+rVV10 single point with band energies, 3 runs (66 atoms, 18 k-points): from 16 s (bands at 89 k-points) to 26 s (bands at 15 k-points) on 16 vCPUs, summing to 64 s.", "Together these used 81 vCPU-minutes."]}}